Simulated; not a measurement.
{"formula": "TlMn2O4", "space_group": "C2/c", "property": "plasma frequency and Fermi velocity", "method": {"name": "r²SCAN+U (U = 1.7 eV on Mn)", "program": "The DFT code and BoltzTraP2 26.3.1", "known_error": "In our tests on 28 metals, its plasma frequencies missed the measured ones by 13% in the median and were mostly too high, most of all in the magnets Fe and FeSn, at 1.7 and 2.6 times the measured."}, "notes": ["BoltzTraP2 interpolated the bands from 3271 irreducible k-points. The sums over the Fermi surface are at 300 K, without spin–orbit coupling. The plasma frequency is Drude's, unscreened. All electrons are taken to have one mean free path λ, which isn't calculated. Correlations that make electrons heavier are left out.", "These figures depend on the U, and this method can leave a real Mott insulator metallic.", "These are the figures of the magnetic order that is given, and can change much with that order.", "The remaining notes are on the crystal's structure and ground state.", "r²SCAN+U can choose the wrong magnetic order, or give one to a crystal that really has none."], "caution": "Some of these results are doubtful; see the notes after them.", "values": {"plasma_frequency_eV": 1.1, "rms_fermi_velocity_1e5_m_per_s": 2.03, "resistivity_times_mean_free_path_1e-16_ohm_m2": 96.8, "lowest_plasma_frequency_eV": 0.87, "highest_plasma_frequency_eV": 1.33, "resistivity_times_mean_free_path_along_best_axis_1e-16_ohm_m2": 66.2, "resistivity_times_mean_free_path_along_worst_axis_1e-16_ohm_m2": 185}, "structure": {"cell": {"a": 8.646, "b": 8.816, "c": 6.291, "beta": 132.01}, "sites": [["Tl", "4e", 0, 0.388, 0.25], ["Mn", "4a", 0, 0, 0], ["Mn", "4c", 0.25, 0.25, 0], ["O", "8f", 0.0204, 0.241, 0.9907], ["O", "8f", 0.2221, 0.0295, 0.9611]], "relaxed_in": "r²SCAN+U (U = 1.7 eV on Mn)", "starting_structure": "a calculated one from the Alexandria database"}, "ground_state": {"method": "r²SCAN+U", "program": "dft", "energy_above_hull_meV_per_atom": 84, "magnetic_order": "antiferromagnetic", "kind_of_order_is_decided_in_this_method": false}, "notes_on_the_results": {"notes": ["The plasma frequency is 1.33 eV along b, 1.06 at 6° from a and 0.87 at 6° from the normal to the ab plane, with a root mean square of 1.10. On their own k-mesh, these sums have 0.14 states per eV and atom at the Fermi level.", "The resistivity times λ is 66.2 × 10⁻¹⁶ Ω m² along b, 95.2 at 2° from a and 185 at 2° from the normal to the ab plane, with a harmonic mean of 96.8.", "In this method it has few carriers, whose number rests on a slight overlap of the bands, so these figures are only rough.", "The remaining notes are on the crystal's structure and ground state.", "Another structure of this formula, one built by analogy with a form of BaMn₂O₄, in space group P2_1/m, lies 73 meV per atom below the crystal.", "In its magnetic order, a distortion shifts atoms by up to 0.01 Å, which is averaged out in the structure that is given.", "The crystal comes out as a metal with its U, which suits insulators: a U favours moments, and an order of charges or orbitals that would open a gap can be missed."]}, "run_times": {"this_property": ["r²SCAN+U single point with band energies, 17 runs (28 atoms, 256 k-points, spin-polarised): from 2.5 min (bands at 168 k-points) to 8.8 min (bands at 467 k-points) on 16 vCPUs (Intel Xeon), summing to 1.7 h.", "BoltzTraP2, band interpolation and Boltzmann transport, 4 runs (28 atoms, 10 bands): from 3 s (168 irreducible k-points) to 7 s (1,166 irreducible k-points) on 4 vCPUs (AMD EPYC), summing to 17 s.", "BoltzTraP2, band interpolation and Boltzmann transport (28 atoms, 10 bands, 3,271 irreducible k-points): 31 s on 32 vCPUs (AMD EPYC).", "Together these used 27 vCPU-hours."]}}